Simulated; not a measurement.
{"formula": "Ni5GaB", "space_group": "P4/mmm", "property": "plasma frequency and Fermi velocity", "method": {"name": "r²SCAN", "program": "The DFT code and BoltzTraP2 26.3.1", "known_error": "In our tests on 28 metals, its plasma frequencies missed the measured ones by 13% in the median and were mostly too high, most of all in the magnets Fe and FeSn, at 1.7 and 2.6 times the measured."}, "notes": ["BoltzTraP2 interpolated the bands from 1680 irreducible k-points. The sums over the Fermi surface are at 300 K, without spin–orbit coupling. The plasma frequency is Drude's, unscreened. All electrons are taken to have one mean free path λ, which isn't calculated. Correlations that make electrons heavier are left out.", "These are the figures of the magnetic order that is given, and can change much with that order."], "caution": "The crystal's structure or ground state is in some doubt; see the notes after the results.", "structure": {"cell": {"a": 3.463, "c": 6.028}, "sites": [["Ni", "1a", 0, 0, 0], ["Ni", "4i", 0, 0.5, 0.3046], ["Ga", "1c", 0.5, 0.5, 0], ["B", "1b", 0, 0, 0.5]], "relaxed_in": "r²SCAN", "starting_structure": "a calculated one from the Alexandria database"}, "values": {"plasma_frequency_eV": 4.2, "rms_fermi_velocity_1e5_m_per_s": 3.2, "resistivity_times_mean_free_path_1e-16_ohm_m2": 10.3, "lowest_plasma_frequency_eV": 4.04, "highest_plasma_frequency_eV": 4.28, "resistivity_times_mean_free_path_along_best_axis_1e-16_ohm_m2": 9.92, "resistivity_times_mean_free_path_along_worst_axis_1e-16_ohm_m2": 11.2, "spin_polarisation_of_current_percent": 8}, "ground_state": {"method": "r²SCAN", "program": "dft", "energy_above_hull_meV_per_atom": 69, "magnetic_order": "ferromagnetic"}, "notes_on_the_results": {"notes": ["The plasma frequency is 4.28 eV in the ab plane and 4.04 along c, with a root mean square of 4.20.", "The resistivity times λ is 9.92 × 10⁻¹⁶ Ω m² in the ab plane and 11.2 along c, with a harmonic mean of 10.3.", "The mean plasma frequency is 3.09 eV for the majority spin and 2.85 eV for the minority spin, which add in squares. In these sums the two spins have 0.15 and 0.53 states per eV and atom, with root-mean-square velocities of 5.03 and 2.45 × 10⁵ m/s. With one relaxation time, the current's spin polarisation is 8%, in favour of the majority spin.", "The remaining notes are on the crystal's structure and ground state.", "DFT often gives a metal weak moments that the real one lacks, so this one's may not be real."]}, "run_times": {"this_property": ["r²SCAN single point with band energies, 9 runs (7 atoms, 1,152 k-points, spin-polarised): from 10 s (bands at 105 k-points) to 19 s (bands at 560 k-points) on 16 vCPUs (AMD EPYC), summing to 2.4 min.", "BoltzTraP2, band interpolation and Boltzmann transport, 4 runs (7 atoms): from 8 s (14 bands, 105 irreducible k-points) to 27 s (16 bands, 1,680 irreducible k-points) on 4 vCPUs (AMD EPYC), summing to 56 s.", "Together these used 42 vCPU-minutes."]}}